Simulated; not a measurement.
{"formula": "BaAl3Ge2", "space_group": "C2/m", "property": "orbital make-up of the electronic states", "method": {"name": "r²SCAN, with Löwdin's projections of the states", "program": "our DFT code", "known_error": "In our tests on 61 crystals, our DFT code and VASP agreed within 0.05 eV on a centre and 1 point on a share nine times in ten, but another choice of orbitals often changes a share by 10 to 60% of itself, and typically moves a centre by 0.1 eV, or by 0.3 for an early metal's d and 0.7 for a metal's p."}, "notes": ["Our DFT code projects the states on free atoms' orbitals, made orthogonal by Löwdin's method, and our own script averages over energy, so counts and shares are approximate.", "A shell's centre is the mean energy of the middle 80% of its filled states, over all its element's atoms, and its marks are the means around their 10% and 90% points. Its count includes its share of the bonds, so a formally empty shell has one too.", "Energies are from the Fermi level, and states are counted down to −17 eV. A shell may have gaps between its marks, so its centre is a mean and needn't be a level. Weight in a distant band can pull a mark far out, and the centre too.", "Densities of states are of both spins, and are converged to about 5%, except beside narrow peaks and in dips. Those at the Fermi level are averaged over about 0.1 eV, so beside a steep edge they take in its tail.", "The rest of the states lies in shells that aren't named, such as most elements' outer s, or in no orbital, as between the atoms. Most metals' empty p shells aren't projected on, so their neighbours' counts and shares take in part of that weight.", "The empty d shell of Ba is projected on for the shares, and not for the counts.", "The d shell of Ba is wide enough to take in part of the neighbours' states, so its weight at the Fermi level can be too high.", "These states are calculated without spin–orbit coupling, which would split Ba 5p."], "structure": {"cell": {"a": 16.103, "b": 4.265, "c": 9.611, "beta": 121.38}, "sites": [["Ba", "4i", 0.1431, 0, 0.0509], ["Al", "4i", 0.0882, 0, 0.3994], ["Al", "4i", 0.2822, 0, 0.5955], ["Al", "4i", 0.4314, 0, 0.3485], ["Ge", "4i", 0.1697, 0, 0.7147], ["Ge", "4i", 0.4645, 0, 0.788]], "relaxed_in": "r²SCAN", "starting_structure": "a calculated one from the Alexandria database"}, "values": {"filled_shells": {"Ba 5p": {"electrons_per_atom": 5.9, "centre_eV": -14.25, "lower_mark_eV": -14.5, "upper_mark_eV": -13.6}, "Al 3p": {"electrons_per_atom": 2.0, "centre_eV": -4.32, "lower_mark_eV": -9.8, "upper_mark_eV": -1.1}, "Ge 4s": {"electrons_per_atom": 1.4, "centre_eV": -8.58, "lower_mark_eV": -10.6, "upper_mark_eV": -3.7}, "Ge 4p": {"electrons_per_atom": 3.3, "centre_eV": -2.96, "lower_mark_eV": -6.2, "upper_mark_eV": -1.1}}, "states_at_the_fermi_level_per_eV_per_atom": 0.17, "mean_states_per_eV_per_atom_in_ranges_from_the_fermi_level": {"−1.5 to 0 eV": 0.29, "−0.3 to 0 eV": 0.25, "0 to 0.3 eV": 0.19, "0 to 1.5 eV": 0.41}, "shares_at_the_fermi_level_percent": {"Al 3p": 31, "Ge 4p": 25, "Ba 5d": 22, "Ge 4s": 3, "the rest": 19}, "states_at_the_fermi_level_per_eV_per_atom_of_its_element": {"Ba 5d": 0.23, "Al 3p": 0.11, "Ge 4s": 0.015, "Ge 4p": 0.13}}, "ground_state": {"method": "r²SCAN", "program": "our DFT code", "energy_above_hull_meV_per_atom": 101, "magnetic_order": "none"}, "notes_on_the_results": {"notes": ["Within 1.5 eV of the Fermi level the density of states, per eV and atom and averaged over about 0.1 eV, is highest (0.65) at +1.45 eV. Within 1.5 eV of the Fermi level it is lowest (0.15) at +0.05 eV."]}, "run_times": {"this_property": ["Our DFT code, r²SCAN single point with density of states, 2 runs (12 atoms, 9×9×9 k-mesh, 17×17×17 k-mesh for the density of states): 2.0 to 2.5 min each on 16 vCPUs (AMD EPYC).", "Of these, the runs added for the analysis of the shells (methods run: r²SCAN) used 33 vCPU-minutes.", "Of these, the runs added for the analysis of the Fermi level (methods run: r²SCAN) used 39 vCPU-minutes.", "A calculation may also rest on runs that weren't added for it."]}}